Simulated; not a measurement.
{"formula": "Ba4PtI3", "space_group": "P2/c", "property": "magnetic ground state among collinear orders", "method": {"name": "r²SCAN+rVV10", "program": "dft", "known_error": "On oxides and halides that come out as metals without a U in our tests, it told rightly whether a magnet has a net moment or is an antiferromagnet in 25 of 44, and gave moments to 32 of 38 that have no magnetic order. Its competing phases and elements may have used any of our builds. Put on one zero, their energies agreed within 0.13 meV per atom in nine of ten, but about one magnetic run in fifty ended in another state."}, "notes": ["The moments are spins alone, and a site's is that within a sphere whose radius is about 0.4 of its atom's shortest bond.", "A label such as Ba2 counts that element's sites, in the structure's order.", "The values leave out spin–orbit coupling.", "Without a U, r²SCAN+rVV10 can turn an insulating oxide or halide with moments into a metal.", "r²SCAN+rVV10 can give a metal moments that are too large, or that the real one lacks, and can choose the wrong order."], "caution": "Some of these results are doubtful; see the notes after them.", "structure": {"cell": {"a": 8.879, "b": 9.951, "c": 8.19, "beta": 109.25}, "sites": [["Ba", "4g", 0.201, 0.1031, 0.4987], ["Ba", "4g", 0.2245, 0.338, 0.9698], ["Pt", "2e", 0, 0.8734, 0.25], ["I", "2e", 0, 0.3886, 0.25], ["I", "2f", 0.5, 0.1231, 0.25], ["I", "2f", 0.5, 0.61, 0.25]], "relaxed_in": "r²SCAN+rVV10", "starting_structure": "a calculated one from the Alexandria database"}, "values": {"magnetic_order": "antiferromagnetic", "kind_of_order_is_decided_in_this_method": true, "net_moment_μB_per_formula_unit": 0.0, "site_moments_μB": {"Ba2": [0.08, -0.08], "Pt": [0.04, -0.04]}, "list_of_orders": [{"order": "the ground state's order", "energy_meV_per_magnetic_atom": -19.4}, {"order": "parallel spins", "energy_meV_per_magnetic_atom": 0}, {"order": "no moments", "energy_meV_per_magnetic_atom": 15.3}]}, "ground_state": {"method": "r²SCAN+rVV10", "program": "dft", "energy_above_hull_meV_per_atom": 3}, "notes_on_the_results": {"notes": ["By their coarse meshes of k-points, the list's energies can be several meV off.", "Spins are parallel out to 4.40 Å, and opposed in all of the Ba2–Ba2 pairs at 5.21 Å and in all at 5.28 Å. The spins form alternating (1 0 −1) layers, 3.5 Å apart.", "This is the lowest state found from seven collinear starts. The list's distances and energies, per magnetic atom, are from rougher runs with fewer k-points, on the structure relaxed from parallel spins. With the two compared states relaxed and with the full k-points, this state lies 27 meV per magnetic atom below parallel spins. Most of the moment lies outside the spheres of the atoms that count as magnetic, so these energies aren't couplings between those atoms' spins. The atoms that count as magnetic here are half of the Ba."]}}